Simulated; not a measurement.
{"formula": "Ba2SrCaO4", "space_group": "P2/m", "property": "band gap under pressure", "method": {"name": "r²SCAN, from cells of slightly less and more volume with the shape and atoms relaxed, at 0 K", "program": "dft", "known_error": "In our tests of r²SCAN on nine mostly stiff crystals without moments, the gap's dE/d ln V was on average 1.0 eV from the measured one and its dE/dP 7 meV per GPa, though a soft crystal's error per GPa can be many times that."}, "notes": ["The remaining notes are on the crystal's structure and ground state.", "The gap in r²SCAN is typically 20 to 30% too narrow, by our tests."], "structure": {"cell": {"a": 6.422, "b": 3.712, "c": 6.491, "beta": 109.21}, "sites": [["Ba", "1a", 0, 0, 0], ["Ba", "1e", 0.5, 0.5, 0], ["Sr", "1f", 0, 0.5, 0.5], ["Ca", "1g", 0.5, 0, 0.5], ["O", "2m", 0.2499, 0, 0.7283], ["O", "2n", 0.2635, 0.5, 0.2737]], "relaxed_in": "r²SCAN", "starting_structure": "a calculated one from the Alexandria database"}, "values": {"gap_slope_with_pressure_meV_per_GPa": -32.5, "gap_slope_with_log_volume_eV": 2.8, "least_direct_gap_slope_with_log_volume_eV": 2.8, "hydrostatic_bulk_modulus_GPa": 86.0}, "ground_state": {"method": "r²SCAN", "program": "dft", "energy_above_hull_meV_per_atom": 72, "band_gap_eV": 2.78, "magnetic_order": "none"}, "notes_on_the_results": {"notes": ["With 2% less and more volume (steps of 0.02 in ln V), and the shape and atoms relaxed, the pressure changes by +1.80 and −1.64 GPa, which is a bulk modulus of 86.0 GPa. Each 1% of volume changes a by 0.35%, b by 0.36% and c by 0.30%, and the angles too.", "The r²SCAN gap changes by −58 meV when squeezed and by +53 meV when stretched, so dE/d ln V is 2.80 eV and dE/dP is −32.5 meV per GPa.", "The gap stays direct, so the least direct gap has nearly the same slope."]}, "run_times": {"this_property": ["r²SCAN relaxation in a fixed cell, 7 runs (8 atoms, 250 k-points): from 7 s (1 step) to 14 s (3 steps) on 16 vCPUs, summing to 62 s.", "r²SCAN single point with band energies, 3 runs (8 atoms, 54 k-points): from 9 s (bands at 76 k-points) to 10 s (bands at 72 k-points) on 4 vCPUs (AMD EPYC), summing to 28 s.", "Together these used 18 vCPU-minutes."]}}